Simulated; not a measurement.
{"formula": "AgAuI2Cl2", "space_group": "C2/c", "property": "Mössbauer parameters", "of": {"nucleus": "197Au"}, "method": {"name": "r²SCAN+rVV10", "program": "dft", "known_error": "Those of linear gold(I) were 11 to 38% too small, and those of square-planar gold(III) up to 1.9 mm/s off, most of all where the measured one is near zero."}, "notes": ["Spin–orbit coupling is left out, which can move the gradients at and beside Au and I. In our tests it moved some heavy elements' by next to nothing, and Bi's in Bi₂Se₃ by over half.", "The remaining notes are on the crystal's structure and ground state.", "r²SCAN+rVV10 puts Cu's and Ag's filled d levels too high, so such a compound's gap is typically 1 to 2 eV too narrow, and can close."], "values": {"sites": {"Au": {"isomer_shift_mm_per_s": null, "quadrupole_splitting_mm_per_s": -0.72, "Vzz_1e21_V_per_m2": -6.77, "asymmetry": 0.16, "Vzz_axis": "towards a neighbouring Cl"}}}, "structure": {"cell": {"a": 13.252, "b": 4.388, "c": 13.389, "beta": 114.53}, "sites": [["Ag", "4e", 0, 0.4456, 0.25], ["Au", "4a", 0, 0, 0], ["I", "8f", 0.1433, 0.3597, 0.6551], ["Cl", "8f", 0.1124, 0.0243, 0.4057]], "relaxed_in": "r²SCAN+rVV10", "starting_structure": "a calculated one, made by putting other elements into a structure from the Materials Project or the Crystallography Open Database and relaxing it with the learned potential PET-OMat"}, "ground_state": {"method": "r²SCAN+rVV10", "program": "dft", "energy_above_hull_meV_per_atom": 5, "magnetic_order": "none"}, "notes_on_the_results": {"notes": ["The parameters are for atoms at rest. Velocities are for the γ ray of 77.3 keV. The splitting has the sign of eQVzz, for the ground level's tabulated quadrupole moment Q of +547 mb (Stone, IAEA, INDC(NDS)-0833, 2021).", "At Au the isomer shift comes out as +0.42 mm/s.", "By Löwdin's projections in the DFT code, Au's d orbitals hold 9.41 electrons, and dxy + dx²−y² − (dxz + dyz)/2 − dz² is +0.31, with z along the axis of Vzz. These counts move charge from anions to cations, so they compare only between sites with like neighbours, and to about 0.03 electron. A positive imbalance makes Vzz more positive, but uneven p orbitals, which aren't counted, often outweigh it.", "The isomer shift is against a source in Pt, from the density at the nucleus by a straight line that is fitted to the measured shifts of 12 sites. It misses those by nearly a fifth of their range, so the shift isn't given as a value."]}, "run_times": {"this_property": ["r²SCAN+rVV10 single point with electric field gradients (12 atoms, 135 k-points): 60 s on 4 vCPUs (Intel Xeon).", "r²SCAN+rVV10 single point (12 atoms, 135 k-points): 33 s on 16 vCPUs (Intel Xeon).", "Together these used 13 vCPU-minutes."]}}